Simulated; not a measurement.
{"formula": "MnSn2SbTe5", "space_group": "Cmc2_1", "property": "relaxed structure and formation energy", "method": {"name": "r²SCAN+rVV10", "program": "dft"}, "notes": ["A learned potential took the relaxation's first steps, and DFT finished it. No distortion of lower symmetry was looked for, except any that an order of spins or orbitals brings, so the crystal may be unstable against one.", "The values with spin–orbit coupling rest on a further run, with no atom moved and the spins started along c. All the others leave it out.", "The hull is built from a list of measured and predicted phases of these elements, in the same method. Most of those were relaxed by a learned potential and then loosely by DFT, which in a few left the potential's cell as it was.", "In our tests the cohesive energies of 22 transition metals missed by 0.4 eV per atom on average, and a compound carries its elements' errors in proportion.", "A label such as Sn1 counts that element's sites, in the structure's order.", "Our list of phases has no other structure of this formula, so none was compared.", "Its gap is called direct or indirect in the zone of the magnetic cell, which is twice as large as the crystal's primitive cell and folds its bands.", "r²SCAN+rVV10 can choose the wrong magnetic order, or give one to a crystal that really has none."], "caution": "Some of these results are doubtful; see the notes after them.", "structure": {"cell": {"a": 4.241, "b": 19.151, "c": 13.777}, "sites": [["Mn", "4a", 0, 0.0342, 0], ["Sn", "4a", 0, 0.3715, 0.0975], ["Sn", "4a", 0, 0.3886, 0.752], ["Sb", "4a", 0, 0.2835, 0.435], ["Te", "4a", 0, 0.0312, 0.6711], ["Te", "4a", 0, 0.0976, 0.424], ["Te", "4a", 0, 0.1569, 0.096], ["Te", "4a", 0, 0.2344, 0.7872], ["Te", "4a", 0, 0.4272, 0.3895]], "relaxed_in": "r²SCAN+rVV10", "before_relaxation": {"source": "a calculated one from the Alexandria database", "space_group": "Cmc2_1", "cell": {"a": 4.313, "b": 19.162, "c": 13.79}, "sites": [["Mn", "4a", 0, 0.0313, 0], ["Sn", "4a", 0, 0.3728, 0.1054], ["Sn", "4a", 0, 0.3882, 0.7521], ["Sb", "4a", 0, 0.2872, 0.429], ["Te", "4a", 0, 0.0273, 0.6744], ["Te", "4a", 0, 0.1024, 0.429], ["Te", "4a", 0, 0.156, 0.0901], ["Te", "4a", 0, 0.2307, 0.7803], ["Te", "4a", 0, 0.4339, 0.3904]]}}, "values": {"formation_energy_eV_per_atom": -0.217, "energy_above_hull_meV_per_atom": 77, "cohesive_energy_eV_per_atom": 3.07, "band_gap_eV": 0.09, "gap_is_direct": false, "least_direct_gap_eV": 0.34, "density_g_per_cm3": 6.25, "volume_Å3_per_atom": 31.08, "magnetic_order": "antiferromagnetic", "kind_of_order_is_decided_in_this_method": true, "net_moment_μB_per_formula_unit": 0.0, "formation_energy_with_spin_orbit_eV_per_atom": -0.209, "band_gap_with_spin_orbit_eV": 0.0, "dimensions_of_bonding": 3, "is_polar": true, "nearest_neighbours_Å": {"Mn–Te": 2.67, "Sb–Te": 2.82, "Sn–Te": 2.99}, "neighbours": {"Mn": "5 Te at 2.67 to 2.73 Å [MnTe₅ trigonal bipyramid]", "Sn1": "4 Te (2 at 3.00 and 2 at 3.25 Å) [SnTe₄, all to one side, with angles of 71, 81, 90 and 127°]", "Sn2": "7 Te (5 at 2.99 to 3.19 and 2 at 3.63 Å) [1 more Te at 4.00 Å]", "Sb": "6 Te at 2.82 to 3.56 Å", "Te1": "1 Mn at 2.67 Å and 4 Sn (2 at 3.00 and 2 at 3.63 Å)", "Te2": "1 Mn at 2.73 Å, 4 Sn (2 at 3.19 and 2 at 3.25 Å) and 1 Sb at 3.56 Å", "Te3": "1 Mn at 2.70 Å, 2 Sn at 3.14 Å and 2 Sb at 3.27 Å", "Te4": "2 Sb at 2.96 Å and 1 Sn at 2.99 Å", "Te5": "2 Mn at 2.71 Å and 1 Sb at 2.82 Å"}, "lowest_mixture_of_other_formulas": [{"formula": "SnTe", "space_group": "Fm-3m", "share_of_atoms": 0.407, "formation_energy_eV_per_atom": -0.283, "structure_is_from": "the Materials Project"}, {"formula": "SnSb6Te10", "space_group": "R-3m", "share_of_atoms": 0.315, "formation_energy_eV_per_atom": -0.151, "structure_is_by_analogy": true}, {"formula": "MnTe2", "space_group": "P-3m1", "share_of_atoms": 0.167, "formation_energy_eV_per_atom": -0.41, "structure_is_by_analogy": true}, {"formula": "MnTe", "space_group": "P4/nmm", "share_of_atoms": 0.111, "formation_energy_eV_per_atom": -0.568, "structure_is_from": "our own calculations"}], "energy_above_that_mixture_meV_per_atom": 77}, "notes_on_the_results": {"notes": ["Through its 5 Te, Mn shares edges with 4 Sn and 2 Sb, and corners with 2 Mn (Mn–Te–Mn 103°), 2 Sn and 1 Sb. Through its 4 Te, Sn1 shares edges with 2 Mn and 4 Sn, and corners with 4 Sn (Sn–Te–Sn 165 to 170°) and 2 Sb. Through its 7 Te, Sn2 shares faces with 2 Sn, edges with 2 Mn, 2 Sn and 3 Sb, and corners with 2 Mn, 4 Sn and 2 Sb. Through its 6 Te, Sb shares edges with 2 Mn, 3 Sn and 2 Sb, and corners with 1 Mn and 4 Sn.", "The formation energy is relative to antiferromagnetic δ-Mn (lower in r²SCAN+rVV10 than its usual form), grey Sn, rhombohedral Sb and trigonal Te.", "The MnTe₂ in the mixture lies 5 meV per atom below a measured form, which is in space group Pa-3 (COD 1011352).", "The MnTe in the mixture lies 12 meV per atom below its usual form, which is in space group P6_3/mmc (COD 1537607).", "With spin–orbit coupling any gap is at most 0.02 eV.", "Calculated moments can open a gap as narrow as this crystal's in one that is really a metal, as r²SCAN's do in TaSe₂, though a real gap may also be wider."], "on_the_method": {"known_error": "On compounds with a large volume per atom in our tests, it missed measured formation enthalpies by 0.06 eV per atom and volumes by 1.7% on average. Its competing phases and elements may have used any of our builds. Put on one zero, their energies agreed within 0.13 meV per atom in nine of ten, but about one magnetic run in fifty ended in another state."}}, "run_times": {"relaxation_and_ground_state": ["The learned potential PET-OMat, first guess at the structure, which DFT may not use (18 atoms): 10 s on 4 vCPUs (AMD EPYC).", "r²SCAN+rVV10 single point (18 atoms, 20 k-points, spin-polarised): 49 s on 4 vCPUs (AMD EPYC).", "r²SCAN+rVV10 single point, 15 runs (spin-polarised): from 18 s (18 atoms, 81 k-points, light settings) to 2.6 min (36 atoms, 40 k-points, light settings) on 16 vCPUs, summing to 16 min.", "r²SCAN+rVV10 relaxation, 2 runs (spin-polarised): 1.9 min (18 atoms, 80 k-points, 9 steps) and 2.1 min (36 atoms, 20 k-points, 7 steps) on 16 vCPUs (AMD EPYC).", "r²SCAN+rVV10 single point with band energies, 4 runs (36 atoms, spin-polarised): from 1.7 min (24 k-points, bands at 16 k-points) to 6.3 min (96 k-points, bands at 90 k-points) on 16 vCPUs, summing to 15 min.", "r²SCAN+rVV10+SOC single point with band energies (36 atoms, 24 k-points, bands at 16 k-points): 3.8 min on 16 vCPUs (AMD EPYC).", "Together these used 10 vCPU-hours."]}}